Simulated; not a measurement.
{"formula": "C8H12Cl6N4O2Re", "space_group": "P2_1/c", "property": "electric field gradients and quadrupole couplings", "method": {"name": "r²SCAN+rVV10", "program": "dft", "known_error": "In our tests on 74 crystals, none a known magnet or with a U, 83 quadrupole couplings lay typically 10% from the measured ones, but small ones can be far off, and in four salts with nearly degenerate d orbitals Fe's Mössbauer splittings were mostly 1.6 to 3 times too large."}, "notes": ["The gradients are for atoms at rest. Vzz is the tensor's principal value of largest size. A coupling is the size of eQVzz/h, for the isotope's tabulated quadrupole moment Q (Stone, IAEA, INDC(NDS)-0833, 2021). A site's number counts its element's sites in the structure's order. The gradients are calculated with harder PAW data than usual, which can change the gradients at elements other than Re by about a tenth.", "Spin–orbit coupling is left out, which can move the gradients at and beside Re. In our tests it moved some heavy elements' by next to nothing, and Bi's in Bi₂Se₃ by over half.", "The gradients are those of the magnetic state, whose order, uneven filling of the orbitals or slight distortion can give a site a gradient or an asymmetry that the structure's symmetry forbids. Where it makes a site's atoms differ, the largest is given. An NQR line leaves out the hyperfine field of that order, which would split it.", "Our tests had no ²H, and no ¹⁴N in a molecule. Where water or a CH₃, NH₃ or NH₄ group turns, a measured coupling is an average, and can be far smaller.", "The remaining notes are on the crystal's structure and ground state.", "Without a U, the gap in r²SCAN+rVV10 of a compound with moments on an open d shell can be several times too narrow.", "The magnetic orders were compared without spin–orbit coupling, which is strong on Re, and can change which is lowest.", "r²SCAN+rVV10 can choose the wrong magnetic order, or give one to a crystal that really has none."], "caution": "Some of these results are doubtful; see the notes after them.", "structure": {"cell": {"a": 7.89, "b": 12.021, "c": 9.75, "beta": 118.65}, "sites": [["Re", "2a", 0, 0, 0], ["C", "4e", 0.2174, 0.093, 0.6555], ["C", "4e", 0.2366, 0.5192, 0.1321], ["C", "4e", 0.3221, 0.167, 0.6172], ["C", "4e", 0.44, 0.0184, 0.5349], ["O", "4e", 0.4242, 0.7135, 0.54], ["N", "4e", 0.3452, 0.556, 0.0702], ["N", "4e", 0.4333, 0.1281, 0.5593], ["H", "4e", 0.1272, 0.122, 0.704], ["H", "4e", 0.1625, 0.5819, 0.1638], ["H", "4e", 0.3198, 0.2564, 0.6306], ["H", "4e", 0.3082, 0.73, 0.5466], ["H", "4e", 0.4152, 0.6347, 0.5158], ["H", "4e", 0.5079, 0.1869, 0.5256], ["Cl", "4e", 0.0655, 0.1145, 0.2157], ["Cl", "4e", 0.1126, 0.659, 0.6628], ["Cl", "4e", 0.3147, 0.0373, 0.0382]], "relaxed_in": "r²SCAN+rVV10", "starting_structure": "a measured one from the Crystallography Open Database"}, "values": {"sites": {"Re": {"Vzz_1e21_V_per_m2": 4.54, "asymmetry": 0.88, "Vzz_axis": "towards a neighbouring Cl", "isotope": "187Re", "quadrupole_coupling_size_MHz": 213, "highest_NQR_line_MHz": 57.4}, "C1": {"Vzz_1e21_V_per_m2": 4.18, "asymmetry": 0.19}, "C2": {"Vzz_1e21_V_per_m2": 5.11, "asymmetry": 0.5}, "C3": {"Vzz_1e21_V_per_m2": 4.92, "asymmetry": 0.81}, "C4": {"Vzz_1e21_V_per_m2": 2.92, "asymmetry": 0.8}, "O": {"Vzz_1e21_V_per_m2": -14.6, "asymmetry": 0.73, "isotope": "17O", "quadrupole_coupling_size_MHz": 9.05, "highest_NQR_line_MHz": 2.5}, "N1": {"Vzz_1e21_V_per_m2": -10.1, "asymmetry": 0.29, "isotope": "14N", "quadrupole_coupling_size_MHz": 4.98, "highest_NQR_line_MHz": 4.09}, "N2": {"Vzz_1e21_V_per_m2": 2.4, "asymmetry": 0.99, "isotope": "14N", "quadrupole_coupling_size_MHz": 1.19, "highest_NQR_line_MHz": 1.18}, "H1": {"Vzz_1e21_V_per_m2": 2.64, "asymmetry": 0.05, "isotope": "2H", "quadrupole_coupling_size_MHz": 0.183, "highest_NQR_line_MHz": 0.139}, "H2": {"Vzz_1e21_V_per_m2": 2.55, "asymmetry": 0.04, "isotope": "2H", "quadrupole_coupling_size_MHz": 0.176, "highest_NQR_line_MHz": 0.134}, "H3": {"Vzz_1e21_V_per_m2": 2.56, "asymmetry": 0.06, "isotope": "2H", "quadrupole_coupling_size_MHz": 0.177, "highest_NQR_line_MHz": 0.136}, "H4": {"Vzz_1e21_V_per_m2": 4.01, "asymmetry": 0.12, "isotope": "2H", "quadrupole_coupling_size_MHz": 0.277, "highest_NQR_line_MHz": 0.216}, "H5": {"Vzz_1e21_V_per_m2": 3.87, "asymmetry": 0.12, "isotope": "2H", "quadrupole_coupling_size_MHz": 0.267, "highest_NQR_line_MHz": 0.208}, "H6": {"Vzz_1e21_V_per_m2": 1.63, "asymmetry": 0.23, "isotope": "2H", "quadrupole_coupling_size_MHz": 0.113, "highest_NQR_line_MHz": 0.091}, "Cl1": {"Vzz_1e21_V_per_m2": 14.5, "asymmetry": 0.05, "isotope": "35Cl", "quadrupole_coupling_size_MHz": 28.7, "highest_NQR_line_MHz": 14.4}, "Cl2": {"Vzz_1e21_V_per_m2": 14.7, "asymmetry": 0.12, "isotope": "35Cl", "quadrupole_coupling_size_MHz": 29.0, "highest_NQR_line_MHz": 14.5}, "Cl3": {"Vzz_1e21_V_per_m2": 14.7, "asymmetry": 0.16, "isotope": "35Cl", "quadrupole_coupling_size_MHz": 29.1, "highest_NQR_line_MHz": 14.6}}}, "ground_state": {"method": "r²SCAN+rVV10", "program": "dft", "energy_above_hull_meV_per_atom": 196, "magnetic_order": "ferromagnetic", "kind_of_order_is_decided_in_this_method": false}, "notes_on_the_results": {"notes": ["By Löwdin's projections, Re's d orbitals hold 5.27 electrons, and dxy + dx²−y² − (dxz + dyz)/2 − dz² is +0.02, with z along the axis of Vzz. These counts move charge from anions to cations, so they compare only between sites with like neighbours, and to about 0.03 electron. A positive imbalance makes Vzz more positive, but uneven p orbitals, which aren't counted, often outweigh it.", "Where the asymmetry is near 1, Vzz's sign and axis say little.", "The remaining notes are on the crystal's structure and ground state.", "The magnetic order is undecided, since the lowest states are too close to rank with confidence. The spins lie 7.7 Å or more apart and hardly couple, so they would be paramagnetic at all but the lowest temperatures.", "The gap depends on the order: in r²SCAN+rVV10 and on the same k-points, another state, with opposed spins and no net moment, has a gap that is 0.06 eV wider."]}, "run_times": {"this_property": ["r²SCAN+rVV10 single point with electric field gradients (66 atoms, 60 k-points, spin-polarised, 800 eV cutoff): 7.1 min on 16 vCPUs (Intel Xeon).", "r²SCAN+rVV10 single point (66 atoms, 60 k-points, spin-polarised): 2.4 min on 16 vCPUs (Intel Xeon).", "Together these used 2.5 vCPU-hours."]}}